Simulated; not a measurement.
{"material": "amorphous SiO₂/largely crystalline HfO₂ with an oxide layer of 75% Sr and 25% V", "family": "dipole layers between amorphous silica and largely crystalline hafnia", "design": {"dopant": "V", "codopant": "Sr", "share": 75}, "added_cations_1e14_per_cm2": {"Sr": 5.44, "V": 1.81}, "method": "Learned potentials made this structure. NEP89 quenched the two films, and PET-MAD relaxed them, and then, with every mass set to 25 u, melted the middle of the stack at 5000 K, held it at 3200 K for 4.5 ps, cooled it to 1400 K in 9 ps and then to 100 K, and relaxed it. r²SCAN at 500 eV (PAW, Γ point, dipole correction) then relaxed it for up to 12 steps, towards 0.12 eV/Å. Atoms tagged 0 stayed where the potentials put them, and those tagged 2 moved as one body. The undoped stacks' and crystalline oxides' values were calculated beforehand in the DFT code, with the same PAW files. A threshold shift is the vacuum step of a blank, which is the same stack with a layer of HfO₂, less this stack's.", "check_against_measurements": "This method missed its check: for six elements, differences between mean shifts were 0.32 V off, where 0.25 was allowed and predicting no change gives 0.44. That supports a large change's direction, and not its size. The other quantities are unchecked. Measured with Sr alone, in other stacks: the most negative of five caps of unknown dose (Kirsch et al., Applied Physics Letters, 2008), whose shifts were 0.25 to 0.6 V in size (Sivasubramani et al., VLSI Symposium 2007). No measured shift was compared for V.", "limits": "There is no silicon channel, gate metal or fixed charge, and the layer was put at the interface by hand. The potentials have no explicit long-range electrostatics. PET-MAD's energies favour large dipoles more than r²SCAN's do, so it probably exaggerates differences between layers. The slab's free faces can set its gap. The melt's height is fixed by an assumed volume for each oxide, which the added thickness mostly repeats.", "note": "This is one small glass. Its step scatters from glass to glass by 0.6 to 1.2 V, depending on the layer, so only the mean of many is a prediction. A state's shares are as the DFT code divides it among the atoms, and another division would give other shares.", "zero_of_the_shifts": "The blank only adds HfO₂ to HfO₂, which should shift nothing, yet its vacuum step lies 0.26 ± 0.05 V from that of the stack with no layer, for an unknown cause. So the zero of these shifts is unsure by about that much, and those from the blank were mostly more negative than the measured ones.", "threshold_shift_of_all_cells_V": {"mean": -0.966, "standard_error": 0.083, "cells": 128, "mean_from_the_stack_with_no_layer": -0.702}, "r2SCAN": {"vacuum_step_hafnia_less_silica_eV": -1.199, "slab_gap_eV": 1.662, "highest_filled_state_shares": {"Si": 0.04, "O": 0.94, "Hf": 0.0, "Sr": 0.02, "V": 0.0}, "lowest_empty_state_shares": {"Si": 0.0, "O": 0.28, "Hf": 0.03, "Sr": 0.0, "V": 0.69}, "threshold_shift_V": -0.776, "largest_force_left_eV_per_angstrom": 0.093, "dopants": {"Sr": {"effective_coordination_number": 5.85, "oxygen_bond_angstrom": 2.54, "share_of_its_oxygens_on_Si": 0.57, "share_of_its_oxygens_on_Hf": 0.6}, "V": {"effective_coordination_number": 3.8, "oxygen_bond_angstrom": 1.732, "share_of_its_oxygens_on_Si": 0.12, "share_of_its_oxygens_on_Hf": 0.75}}, "Si_O_Si_bridges": 41, "oxygens_on_one_Si": 14, "O_O_bonds": 0}, "structure_from_the_learned_potentials": {"cell_angstrom": [10.5, 10.5, 29.0], "elements": "Si Si O O O Si O Si Si O O Si O O Si O O O O O O Si O O Si Si Si Si O O O Si O O O O Si O Si O O O O O Si O O O Si O O Si O Si O O Si O O O Si O Si O O O O O Si O Si O O O O Hf O Hf O Hf O O Hf O Hf Hf O O Hf O O O Hf O Hf O Hf O O O Hf O Hf O Hf Hf O Hf O O O O O O O O O O O O Hf O O O O Hf Hf O O Hf O O O Hf Hf Hf O Hf O O Hf O O O O Sr Sr Sr O Sr O O V O V O Sr O O Sr O O O", "tags": "0110110001000111101101101011110110011101111111001001001110100000110001002121111122221222211212122111112211122121112121212212121212222122211122111111111111111111111", "positions_angstrom": [[5.265, 9.789, 6.1], [7.619, 5.723, 9.158], [0.421, 6.497, 13.506], [4.364, 3.748, 6.505], [8.653, 5.108, 10.314], [0.775, 7.961, 12.795], [2.082, 4.79, 7.155], [4.171, 7.804, 8.113], [0.012, 1.104, 6.827], [3.94, 1.797, 11.709], [4.382, 6.175, 7.832], [0.307, 8.926, 5.835], [2.952, 1.602, 7.31], [10.287, 6.494, 16.081], [8.959, 9.178, 11.05], [8.422, 7.025, 14.3], [6.596, 6.204, 12.667], [5.263, 8.869, 7.477], [9.284, 4.581, 14.533], [7.423, 9.218, 11.372], [6.665, 4.502, 8.625], [3.362, 8.159, 11.175], [1.828, 2.941, 9.072], [0.81, 10.486, 5.938], [5.151, 1.953, 14.78], [8.231, 9.89, 6.072], [10.33, 1.518, 11.708], [5.434, 9.459, 15.291], [1.304, 8.963, 13.891], [3.574, 9.694, 11.745], [0.596, 0.721, 8.325], [6.829, 7.147, 14.058], [0.819, 4.911, 11.123], [3.448, 6.298, 5.464], [4.139, 8.991, 5.174], [6.111, 9.975, 16.753], [2.924, 0.662, 11.304], [6.818, 2.508, 10.64], [2.056, 1.378, 8.643], [4.41, 7.024, 11.719], [9.315, 8.412, 9.622], [9.882, 8.373, 12.104], [6.6, 6.681, 10.025], [6.056, 6.431, 15.261], [10.157, 4.354, 10.251], [1.428, 1.19, 11.727], [1.498, 8.148, 5.044], [10.365, 4.466, 8.631], [9.767, 6.167, 14.563], [6.758, 9.815, 5.413], [2.825, 8.132, 7.255], [6.003, 3.379, 9.615], [8.307, 6.558, 7.924], [2.994, 7.885, 5.647], [3.79, 8.16, 9.616], [2.83, 0.465, 9.683], [5.699, 6.156, 11.27], [8.932, 0.849, 6.464], [9.519, 0.257, 11.157], [9.318, 9.075, 5.146], [3.603, 5.219, 6.725], [0.397, 2.699, 6.716], [4.455, 2.186, 7.111], [5.073, 0.924, 6.274], [5.249, 4.595, 10.787], [1.891, 7.694, 11.589], [5.297, 2.321, 8.51], [10.45, 8.149, 7.253], [1.056, 3.74, 7.825], [4.981, 0.325, 14.493], [9.045, 8.014, 8.083], [8.076, 9.159, 7.505], [2.062, 5.616, 23.896], [4.636, 4.619, 16.329], [9.058, 5.616, 23.893], [7.427, 1.274, 17.092], [5.108, 9.464, 20.233], [4.004, 7.5, 20.033], [4.296, 8.4, 15.654], [7.408, 2.341, 20.045], [9.051, 2.806, 23.952], [2.057, 0.365, 23.902], [0.309, 1.657, 23.53], [0.313, 0.404, 21.947], [0.198, 7.493, 19.93], [9.065, 9.495, 22.433], [9.063, 0.367, 23.904], [0.308, 3.13, 22.144], [3.81, 6.906, 23.528], [6.521, 6.151, 17.888], [1.419, 4.161, 15.313], [5.56, 8.056, 23.956], [7.179, 5.657, 19.73], [5.556, 0.365, 23.889], [10.301, 2.815, 15.077], [7.318, 0.398, 21.946], [2.061, 4.243, 22.425], [8.745, 6.857, 19.667], [2.711, 6.234, 16.402], [1.989, 3.826, 20.294], [4.706, 6.678, 16.889], [7.471, 3.022, 18.203], [9.056, 4.241, 22.427], [7.296, 5.652, 21.946], [10.187, 0.004, 19.015], [3.772, 3.79, 19.417], [0.656, 5.722, 19.003], [5.553, 4.245, 22.429], [2.062, 2.808, 23.953], [8.602, 2.176, 15.774], [2.06, 8.058, 23.954], [9.838, 2.8, 10.786], [3.1, 0.27, 17.252], [5.778, 3.924, 20.242], [7.315, 8.376, 22.144], [8.792, 4.169, 20.289], [5.555, 5.614, 23.907], [1.144, 1.525, 18.828], [3.798, 0.396, 21.941], [4.274, 8.311, 18.201], [5.561, 9.487, 22.425], [5.553, 2.806, 23.953], [3.89, 5.751, 18.869], [3.811, 8.372, 22.136], [6.622, 0.754, 19.017], [3.805, 1.656, 23.522], [1.037, 5.336, 17.066], [3.807, 3.12, 22.128], [5.898, 6.987, 20.361], [7.309, 6.905, 23.53], [0.313, 8.376, 22.134], [0.315, 5.653, 21.941], [7.303, 3.126, 22.134], [0.08, 3.478, 19.471], [0.313, 6.909, 23.524], [2.062, 9.494, 22.427], [3.814, 5.649, 21.945], [4.742, 10.499, 18.578], [2.097, 8.132, 20.419], [10.019, 2.059, 13.241], [7.306, 1.659, 23.524], [9.065, 8.056, 23.956], [1.12, 1.55, 16.139], [9.311, 9.335, 20.327], [6.162, 2.591, 13.726], [6.076, 0.508, 11.975], [7.128, 4.396, 16.162], [7.31, 8.698, 19.031], [3.642, 2.627, 14.849], [2.883, 4.032, 11.753], [4.053, 1.816, 19.066], [8.854, 10.433, 17.635], [3.298, 4.35, 15.265], [0.509, 8.758, 18.393], [2.188, 1.73, 17.441], [9.33, 1.773, 19.857], [1.874, 8.757, 16.086], [10.354, 3.688, 17.523], [2.63, 3.45, 17.621], [7.836, 3.75, 12.44], [3.613, 5.099, 13.875], [5.772, 2.09, 16.27], [6.439, 8.747, 14.176]]}, "structure_after_r2SCAN": {"cell_angstrom": [10.5, 10.5, 29.0], "elements": "Si Si O O O Si O Si Si O O Si O O Si O O O O O O Si O O Si Si Si Si O O O Si O O O O Si O Si O O O O O Si O O O Si O O Si O Si O O Si O O O Si O Si O O O O O Si O Si O O O O Hf O Hf O Hf O O Hf O Hf Hf O O Hf O O O Hf O Hf O Hf O O O Hf O Hf O Hf Hf O Hf O O O O O O O O O O O O Hf O O O O Hf Hf O O Hf O O O Hf Hf Hf O Hf O O Hf O O O O Sr Sr Sr O Sr O O V O V O Sr O O Sr O O O", "tags": "0110110001000111101101101011110110011101111111001001001110100000110001002121111122221222211212122111112211122121112121212212121212222122211122111111111111111111111", "positions_angstrom": [[5.265, 9.789, 6.1], [7.626, 5.706, 9.151], [0.462, 6.224, 13.479], [4.364, 3.748, 6.505], [8.619, 5.025, 10.299], [0.772, 7.695, 12.753], [2.082, 4.79, 7.155], [4.171, 7.804, 8.113], [0.012, 1.104, 6.827], [3.935, 1.662, 11.688], [4.382, 6.175, 7.832], [0.307, 8.926, 5.835], [2.952, 1.602, 7.31], [10.409, 6.058, 16.05], [8.968, 9.01, 11.069], [8.499, 6.637, 14.263], [6.629, 5.918, 12.589], [5.263, 8.869, 7.477], [9.342, 4.204, 14.534], [7.432, 9.05, 11.374], [6.665, 4.502, 8.625], [3.346, 8.021, 11.179], [1.84, 2.942, 9.074], [0.81, 10.486, 5.938], [5.187, 1.476, 14.656], [8.231, 9.89, 6.072], [10.303, 1.378, 11.615], [5.419, 8.99, 15.156], [1.325, 8.693, 13.836], [3.479, 9.564, 11.724], [0.596, 0.721, 8.325], [6.911, 6.754, 14.015], [0.721, 4.762, 11.177], [3.448, 6.298, 5.464], [4.139, 8.991, 5.174], [6.067, 9.464, 16.634], [2.905, 0.548, 11.269], [6.825, 2.468, 10.586], [2.056, 1.378, 8.643], [4.444, 6.933, 11.73], [9.343, 8.328, 9.62], [9.88, 8.149, 12.088], [6.589, 6.637, 10.021], [6.156, 5.952, 15.172], [10.099, 4.247, 10.234], [1.41, 1.109, 11.636], [1.498, 8.148, 5.044], [10.365, 4.466, 8.631], [9.841, 5.784, 14.543], [6.758, 9.815, 5.413], [2.825, 8.132, 7.255], [6.005, 3.371, 9.593], [8.307, 6.558, 7.924], [2.994, 7.885, 5.647], [3.8, 8.092, 9.628], [2.846, 0.424, 9.639], [5.698, 6.04, 11.235], [8.932, 0.849, 6.464], [9.522, 0.083, 11.115], [9.318, 9.075, 5.146], [3.603, 5.219, 6.725], [0.397, 2.699, 6.716], [4.455, 2.186, 7.111], [5.073, 0.924, 6.274], [5.196, 4.52, 10.698], [1.894, 7.457, 11.535], [5.297, 2.321, 8.51], [10.45, 8.149, 7.253], [1.056, 3.74, 7.825], [4.989, -0.143, 14.355], [9.045, 8.014, 8.083], [8.076, 9.159, 7.505], [2.061, 4.935, 23.741], [4.685, 4.101, 16.178], [9.057, 4.935, 23.737], [7.439, 0.713, 16.95], [5.12, 8.831, 20.084], [4.014, 6.885, 19.879], [4.312, 7.882, 15.472], [7.419, 1.718, 19.902], [9.05, 2.125, 23.797], [2.056, -0.316, 23.747], [0.308, 0.976, 23.375], [0.312, -0.277, 21.791], [0.189, 6.897, 19.789], [9.064, 8.814, 22.277], [9.062, -0.314, 23.748], [0.307, 2.449, 21.988], [3.809, 6.225, 23.373], [6.523, 5.582, 17.769], [1.475, 3.691, 15.175], [5.559, 7.374, 23.8], [7.183, 5.032, 19.599], [5.554, -0.316, 23.733], [10.315, 2.379, 15.044], [7.317, -0.283, 21.79], [2.06, 3.562, 22.269], [8.748, 6.219, 19.499], [2.768, 5.703, 16.262], [1.98, 3.182, 20.142], [4.746, 6.149, 16.724], [7.503, 2.435, 18.075], [9.054, 3.56, 22.271], [7.295, 4.971, 21.791], [10.187, -0.596, 18.881], [3.766, 3.198, 19.274], [0.664, 5.106, 18.889], [5.552, 3.564, 22.273], [2.061, 2.127, 23.798], [8.622, 1.652, 15.663], [2.059, 7.377, 23.799], [9.796, 2.656, 10.687], [3.109, -0.326, 17.08], [5.785, 3.28, 20.088], [7.314, 7.695, 21.988], [8.796, 3.538, 20.139], [5.554, 4.932, 23.751], [1.137, 0.944, 18.636], [3.797, -0.285, 21.786], [4.282, 7.724, 18.045], [5.56, 8.806, 22.27], [5.552, 2.125, 23.798], [3.867, 5.147, 18.728], [3.81, 7.691, 21.98], [6.602, 0.17, 18.875], [3.804, 0.975, 23.367], [1.129, 4.797, 16.971], [3.806, 2.439, 21.972], [5.89, 6.348, 20.232], [7.308, 6.224, 23.375], [0.312, 7.695, 21.978], [0.314, 4.972, 21.786], [7.302, 2.445, 21.978], [0.082, 2.891, 19.29], [0.312, 6.228, 23.369], [2.061, 8.813, 22.271], [3.813, 4.968, 21.789], [4.736, 9.9, 18.443], [2.1, 7.512, 20.272], [9.955, 1.843, 13.144], [7.305, 0.978, 23.369], [9.064, 7.375, 23.8], [1.197, 1.076, 15.977], [9.31, 8.691, 20.167], [6.215, 2.143, 13.626], [6.086, 0.385, 11.738], [7.157, 3.846, 16.063], [7.325, 8.06, 18.82], [3.683, 2.142, 14.729], [2.822, 3.88, 11.596], [3.993, 1.222, 18.857], [8.854, 9.843, 17.508], [3.342, 3.857, 15.113], [0.531, 8.166, 18.269], [2.246, 1.163, 17.301], [9.342, 1.162, 19.703], [1.891, 8.187, 15.983], [10.369, 3.148, 17.324], [2.637, 2.918, 17.482], [7.861, 3.506, 12.45], [3.691, 4.642, 13.744], [5.816, 1.586, 16.142], [6.516, 8.326, 14.132]]}, "run_times": ["melt and quench of 2 cells with the learned potential PET-MAD, 64 runs (163 atoms): 2,560 to 5,248 s each on 4 vCPUs (AMD EPYC, Intel Xeon).", "r²SCAN relaxation, 128 runs (163 atoms): 107 to 1,574 s each on 16 vCPUs (AMD EPYC, Intel Xeon).", "HSE06 single point, 4 runs (163 atoms): 439 to 1,027 s each on 16 vCPUs (AMD EPYC, Intel Xeon)."]}